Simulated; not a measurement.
{"material": "amorphous Sn₅₃In₄₇ oxide", "family": "amorphous oxide semiconductors", "design": {"base": "Sn", "second": "In", "second_percent": 47, "third": null, "third_percent": 0, "fourth": null, "fourth_percent": 0}, "nominal_atomic_percent": {"In": 17.0, "O": 63.83, "Sn": 19.17}, "method": "One cell of this glass, which learned potentials quenched from the melt and DFT then relaxed. One cell's values scatter about the glass's. Springs kept the hot anions from pairing. So fast a quench leaves more disorder than a real glass has, and the composition may really crystallise or unmix. VASP then calculated the cells in r²SCAN+rVV10 at one k-point, without spin. A cell counts as relaxed if no force is over 0.15 eV/Å. A learned potential proposes how the ions follow a strain or a field, and directions in which it slides are pinned. That can leave one cell's modulus a fifth too high. The moduli are Voigt's averages, an upper bound. Neighbours are counted within 1.32 times the cation's usual distance to its three nearest anions, and their means are over the cations. The mean bond length averages each kind of bond's median. The formation energy is from the elements' crystals and molecules, whose runs had their own cutoff and k-meshes, with no correction. The electrons' responses are plain r²SCAN's. ε∞ is from our DFT code, by perturbation theory on a 3×3×3 mesh, with the cells as VASP had relaxed them. The ions' part of κ is VASP's, with Born charges from a finite field at one k-point. The spectrum is VASP's, of independent electrons on a 3×3×3 mesh, with the empty bands raised by HSE06's shift. Tauc's line is fitted where α is 30,000 to 200,000 per cm, and no gap is given where it ends well below the cells' lowest transitions. The index is at 633 nm, from our DFT code's ε∞, with that spectrum's dispersion.", "check_against_measurements": {"summary": "Against measurements on dense films and bulk glasses of oxides and oxynitrides, this method's mean error, and its root-mean-square error in a change, were: density 1% low and 5% (45 cases); Young's modulus 18% low and 21% (29 cases); index 1% high and 3% (34 cases); dielectric constant κ 3% low and 37% (76 cases); Tauc gap 13% low and 23% (31 cases, and 1 with no value). Over amorphous materials of all sorts, they were 1% high and 2% for 50 bond lengths, and 1% high and 13% for 53 coordination numbers. No formation energy or thermal conductivity was compared. Those cases had ε∞ from VASP's finite field at one k-point, so the index and κ with our DFT code's ε∞ haven't been compared with measurements.", "properties": {"density": {"bar": "met", "least_change_taken_as_resolved": "12%"}, "Young's modulus": {"bar": "missed, with an error in a change of 21% (23% among films), against a bar of 11% and 64% for predicting no change", "least_change_taken_as_resolved": "26%"}, "refractive index": {"bar": "missed, with an error in a change of 4.1% among films, against a bar of 3.5% and 19% for predicting no change", "least_change_taken_as_resolved": "7%"}, "dielectric constant κ": {"bar": "missed, with an error in a change of 37% (45% among films), against a bar of 15% and 90% for predicting no change", "least_change_taken_as_resolved": "57%"}, "mean bond length": {"bar": "missed, with an error in a change of 2.7% among films, against a bar of 2% and 22% for predicting no change", "least_change_taken_as_resolved": "4%"}, "mean coordination number": {"bar": "missed, with an error in a change of 13% (15% among films), against a bar of 10% and 69% for predicting no change", "least_change_taken_as_resolved": "17%"}}}, "atoms_in_the_cell": {"In": 16, "O": 62, "Sn": 19}, "density_g_per_cm3": 6.673, "youngs_modulus_gpa": 120.52, "mean_coordination": 5.8, "mean_bond_length_angstrom": 2.105, "formation_energy_ev_per_atom": -1.781, "static_dielectric_constant": 15.435, "refractive_index": 2.146, "bulk_modulus_gpa": 110.039, "shear_modulus_gpa": 45.74, "electronic_dielectric_constant": 4.345, "hse06_gap_between_levels_at_gamma_ev": 2.142, "failures": [], "structure_from_the_learned_potential": {"cubic_cell_side_angstrom": 10.828, "positions_angstrom": {"In": [[7.573, 3.001, 9.129], [10.143, 9.192, 1.412], [3.686, 5.591, 10.454], [1.785, 6.522, 2.649], [4.49, 3.317, 7.94], [5.737, 6.886, 7.638], [10.009, 1.892, 6.503], [9.344, 0.466, 9.656], [4.302, 10.145, 8.333], [0.629, 9.089, 8.49], [3.774, 5.059, 5.286], [10.255, 3.255, 0.823], [10.471, 7.729, 5.242], [8.506, 6.835, 2.61], [3.825, 0.076, 3.21], [1.185, 3.253, 8.722]], "O": [[2.019, 0.679, 4.344], [10.818, 4.584, 10.223], [2.328, 7.177, 9.855], [7.429, 5.441, 1.363], [5.172, 6.068, 3.648], [5.627, 3.185, 9.726], [1.023, 8.292, 6.669], [2.94, 4.318, 8.96], [9.707, 10.067, 7.926], [5.29, 5.016, 6.786], [1.129, 1.559, 7.314], [10.794, 9.954, 10.396], [6.72, 7.853, 0.972], [7.404, 10.303, 9.436], [4.007, 1.288, 7.908], [8.491, 3.091, 5.411], [0.264, 2.892, 4.815], [2.945, 2.174, 0.075], [9.364, 7.184, 0.548], [7.096, 8.213, 3.688], [1.48, 7.737, 4.218], [6.437, 2.733, 7.002], [1.036, 2.612, 2.064], [8.263, 4.965, 9.348], [5.308, 9.812, 2.062], [2.329, 10.028, 9.561], [7.698, 5.909, 6.861], [0.152, 0.248, 1.863], [10.394, 3.887, 7.595], [3.194, 3.271, 6.222], [2.963, 10.061, 6.716], [10.381, 5.575, 2.825], [4.489, 4.357, 1.263], [0.327, 1.855, 10.126], [9.627, 8.571, 3.389], [7.841, 5.181, 3.958], [2.543, 4.811, 3.65], [9.341, 2.576, 2.654], [8.286, 10.312, 1.297], [8.654, 8.502, 5.967], [5.78, 8.932, 7.37], [9.833, 0.335, 4.799], [3.739, 6.901, 6.342], [8.761, 1.728, 8.131], [6.197, 0.873, 0.492], [5.504, 6.187, 9.632], [5.795, 3.48, 4.46], [7.717, 7.593, 8.753], [10.588, 7.002, 8.765], [3.75, 7.334, 1.574], [2.702, 10.287, 1.42], [4.015, 2.058, 2.465], [7.205, 0.653, 3.64], [4.763, 9.198, 10.137], [7.37, 10.776, 6.118], [8.597, 2.135, 0.057], [1.962, 5.211, 0.983], [6.544, 2.914, 1.798], [4.574, 0.848, 5.082], [1.038, 7.896, 1.162], [3.989, 8.94, 4.117], [10.129, 5.748, 5.724]], "Sn": [[0.426, 6.466, 10.615], [8.216, 9.813, 4.465], [2.723, 3.579, 2.079], [7.814, 1.4, 1.832], [4.919, 2.348, 0.586], [2.76, 8.431, 5.617], [6.169, 4.6, 2.705], [6.389, 1.536, 5.339], [6.999, 4.42, 5.817], [9.483, 5.634, 7.765], [7.417, 6.499, 10.427], [7.809, 9.352, 7.669], [0.254, 1.322, 3.535], [6.455, 9.734, 0.337], [1.548, 0.601, 0.244], [3.005, 8.683, 0.245], [2.814, 1.26, 6.181], [9.773, 4.296, 4.264], [5.27, 7.976, 2.863]]}}, "structure_relaxed_by_dft": {"cubic_cell_side_angstrom": 10.816, "positions_angstrom": {"In": [[7.561, 3.011, 9.122], [10.129, 9.179, 1.404], [3.688, 5.589, 10.452], [1.77, 6.513, 2.645], [4.492, 3.324, 7.938], [5.736, 6.886, 7.647], [9.993, 1.854, 6.503], [9.329, 0.473, 9.652], [4.312, 10.142, 8.323], [0.629, 9.106, 8.465], [3.736, 5.072, 5.305], [10.249, 3.273, 0.819], [10.45, 7.712, 5.23], [8.497, 6.818, 2.606], [3.826, 0.078, 3.209], [1.204, 3.233, 8.709]], "O": [[2.015, 0.661, 4.343], [0.01, 4.583, 10.192], [2.331, 7.172, 9.834], [7.415, 5.425, 1.362], [5.154, 6.056, 3.656], [5.619, 3.193, 9.73], [1.005, 8.303, 6.65], [2.942, 4.325, 8.952], [9.695, 10.083, 7.898], [5.285, 5.029, 6.772], [1.129, 1.53, 7.316], [10.777, 9.932, 10.37], [6.723, 7.842, 0.978], [7.389, 10.303, 9.42], [4.009, 1.295, 7.91], [8.47, 3.065, 5.406], [0.263, 2.868, 4.819], [2.941, 2.164, 0.066], [9.361, 7.169, 0.54], [7.08, 8.206, 3.686], [1.472, 7.734, 4.207], [6.425, 2.736, 7.003], [1.033, 2.612, 2.063], [8.272, 4.964, 9.35], [5.296, 9.797, 2.054], [2.332, 10.03, 9.552], [7.71, 5.889, 6.868], [0.154, 0.248, 1.848], [10.401, 3.857, 7.578], [3.179, 3.271, 6.225], [2.961, 10.051, 6.718], [10.368, 5.546, 2.807], [4.484, 4.358, 1.272], [0.323, 1.855, 10.12], [9.613, 8.551, 3.375], [7.833, 5.172, 3.958], [2.532, 4.807, 3.655], [9.329, 2.584, 2.661], [8.283, 10.305, 1.29], [8.636, 8.486, 5.957], [5.773, 8.928, 7.342], [9.824, 0.309, 4.776], [3.714, 6.907, 6.353], [8.744, 1.736, 8.129], [6.184, 0.87, 0.49], [5.504, 6.176, 9.63], [5.793, 3.468, 4.457], [7.692, 7.606, 8.752], [10.577, 7.003, 8.742], [3.749, 7.314, 1.567], [2.704, 10.279, 1.421], [3.998, 2.06, 2.468], [7.197, 0.652, 3.626], [4.762, 9.172, 10.122], [7.362, 10.771, 6.109], [8.589, 2.151, 0.062], [1.953, 5.201, 0.984], [6.53, 2.905, 1.812], [4.572, 0.853, 5.081], [1.043, 7.895, 1.159], [3.978, 8.929, 4.113], [10.145, 5.722, 5.705]], "Sn": [[0.434, 6.468, 10.589], [8.2, 9.798, 4.451], [2.716, 3.584, 2.081], [7.81, 1.406, 1.824], [4.91, 2.347, 0.592], [2.745, 8.432, 5.611], [6.156, 4.593, 2.709], [6.391, 1.541, 5.327], [6.991, 4.416, 5.815], [9.503, 5.604, 7.754], [7.417, 6.494, 10.416], [7.802, 9.351, 7.653], [0.26, 1.311, 3.527], [6.45, 9.72, 0.335], [1.553, 0.601, 0.237], [3.006, 8.675, 0.246], [2.81, 1.259, 6.179], [9.759, 4.266, 4.253], [5.257, 7.961, 2.863]]}}, "run_times": ["melt and quench on the learned potential PET-MAD-S 1.6, 3 runs (97 atoms): 3,631 to 4,503 s each on 16 vCPUs (AMD EPYC, Intel Xeon).", "r²SCAN response to a field in our DFT code, 4 runs (97 to 102 atoms): 26 to 31 s each on one H100."]}